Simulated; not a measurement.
{"formula": "Ni3Cu2Zn4", "space_group": "C2/m", "property": "optical response and colour of a metal", "method": {"name": "r²SCAN", "program": "dft", "known_error": "In our tests on 21 metals, its reflectance near 633 nm missed the measured one by 4 percentage points in the median, but by 19 to 28 in copper, TiN and AuAl₂, and in an earlier test by 38 in VN."}, "notes": ["The spectrum is that of independent particles, without local fields or spin–orbit coupling. The free electrons' damping isn't calculated, but taken as 0.1 eV. The transitions between bands are smeared by 0.1 eV, and their lifetimes, which would smooth peaks and dips, are left out.", "A reflectance is a flat surface's at normal incidence, and the colour is that of its mirror reflection in daylight. They and ε are means over polarisations. The film is free-standing and has that mean ε, and the sunlight is AM1.5G. The sphere is far smaller than the wavelength, and a value for a range is a mean over photon energy.", "r²SCAN puts the filled d bands of Cu too high, so any transitions from them begin too low, in a true metal by some tenths of an eV.", "The lowest plasmon is taken as the first energy at which ε₁ rises through zero with an ε₂ under 2, or under 5 if that zero is sharp. The strongest peak of energy loss can lie far higher. Over 8 eV ε₁ often grazes zero, so the plasmon can be many eV wide, and another zero could have counted. Its energy hasn't been tested against measurement."], "values": {"unscreened_plasma_energy_of_free_electrons_eV": 6.12, "least_unscreened_plasma_energy_over_polarisations_eV": 5.43, "polarisation_of_plasmon_and_onset": "in the direction in which the crystal conducts best", "lowest_plasmon_eV": 11.41, "interband_onset_eV": null, "reflectance_percent": {"450 nm": 47, "550 nm": 55, "633 nm": 62, "650 nm": 63}, "permittivity_at_633_nm": {"ε1": -7.9, "ε2": 13}, "interband_ε2": {"0.5 eV": 63, "0.75 eV": 51, "1 eV": 28, "1.25 eV": 19, "1.5 eV": 16, "2 eV": 12, "3 eV": 11, "5 eV": 6.9}, "plasmonic_quality_−ε1/ε2_at_633_nm": 0.62, "colour_CIELAB": {"L*": 80, "a*": 2, "b*": 8, "C*": 9}, "sunlight_absorbed_by_an_opaque_piece_percent": 32, "daylight_through_a_10_nm_film_percent": 34, "width_of_hyperbolic_range_eV": 0.0, "absorption_of_a_small_sphere_in_water_um2_per_um3": {"400 to 700 nm": 22, "700 to 1350 nm": 4.4}, "mean_interband_ε2_from_800_to_2500_nm": 33}, "structure": {"cell": {"a": 7.747, "b": 3.718, "c": 7.573, "beta": 103.45}, "sites": [["Ni", "2a", 0, 0, 0], ["Ni", "4i", 0.3336, 0, 0.4417], ["Cu", "4i", 0.3295, 0, 0.7757], ["Zn", "4i", 0.0094, 0, 0.3391], ["Zn", "4i", 0.3363, 0, 0.1124]], "relaxed_in": "r²SCAN", "starting_structure": "a calculated one from the Alexandria database"}, "ground_state": {"method": "r²SCAN", "program": "dft", "energy_above_hull_meV_per_atom": 54, "magnetic_order": "none"}, "notes_on_the_results": {"notes": ["The free electrons' plasma energy is 6.12 eV (6.8 at 18° from a, 6.0 along b and 5.4 at 31° from c). The plasmon is given for light polarised in the direction in which the crystal conducts best. With the transitions between bands, the lowest plasmon lies at 11.41 eV, where that polarisation's ε₁ rises through zero and ε₂, with the free electrons' part, is 1.7.", "For light polarised in the direction in which the crystal conducts best, the ε₂ of the transitions between bands is already over 1 at 0.3 eV, the lowest energy that is looked at, so no onset is given. A clear window, in which it stays under 1 just above the plasmon, is looked for only where the plasmon lies under 5 eV.", "At 633 nm, depending on the polarisation, the reflectance runs from 58 to 67%, a contrast of 9 points.", "The absorption of a small sphere of it in water has no strong, clear peak between 0.5 and 5 eV, but rises to 73 μm² per μm³ by 5 eV. The sphere's plasmon needs ε₁ near −3.5 and a small ε₂."]}, "run_times": {"this_property": ["r²SCAN single point with independent-particle optics (9 atoms, 576 k-points, 288-point k-mesh for the optics, 122 bands, k·p interpolation between the k-points): 3.2 min on 4 vCPUs (AMD EPYC)."]}}